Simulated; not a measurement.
{"formula": "Y4AuCSb", "space_group": "Cmcm", "property": "orbital make-up of the electronic states", "method": {"name": "r²SCAN, with Löwdin's projections of the states", "program": "our DFT code", "known_error": "In our tests on 61 crystals, our DFT code and VASP agreed within 0.05 eV on a centre and 1 point on a share nine times in ten, but another choice of orbitals often changes a share by 10 to 60% of itself, and typically moves a centre by 0.1 eV, or by 0.3 for an early metal's d and 0.7 for a metal's p."}, "notes": ["Our DFT code projects the states on free atoms' orbitals, made orthogonal by Löwdin's method, and our own script averages over energy, so counts and shares are approximate.", "A shell's centre is the mean energy of the middle 80% of its filled states, over all its element's atoms, and its marks are the means around their 10% and 90% points. Its count includes its share of the bonds, so a formally empty shell has one too.", "Energies are from the Fermi level, and states are counted down to −12 eV, or −17 for Y 4d, C 2p, Sb 5s and Sb 5p. A shell may have gaps between its marks, so its centre is a mean and needn't be a level. Weight in a distant band can pull a mark far out, and the centre too.", "Densities of states are of both spins, and are converged to about 5%, except beside narrow peaks and in dips. Those at the Fermi level are averaged over about 0.1 eV, so beside a steep edge they take in its tail.", "The rest of the states lies in shells that aren't named, such as most elements' outer s, or in no orbital, as between the atoms. Most metals' empty p shells aren't projected on, so their neighbours' counts and shares take in part of that weight.", "The d shell of Y is wide enough to take in part of the neighbours' states, so its weight in the filled states and at the Fermi level can be too high.", "These states are calculated without spin–orbit coupling, which would split Au 5d and Sb 5p."], "values": {"filled_shells": {"Y 4d": {"electrons_per_atom": 2.0, "centre_eV": null, "lower_mark_eV": null, "upper_mark_eV": -0.4}, "Au 5d": {"electrons_per_atom": 9.6, "centre_eV": -4.68, "lower_mark_eV": -5.0, "upper_mark_eV": -4.3}, "C 2p": {"electrons_per_atom": 3.4, "centre_eV": -2.22, "lower_mark_eV": -3.7, "upper_mark_eV": -1.1}, "Sb 5s": {"electrons_per_atom": 1.5, "centre_eV": -9.8, "lower_mark_eV": -10.1, "upper_mark_eV": -8.9}, "Sb 5p": {"electrons_per_atom": 3.9, "centre_eV": -2.97, "lower_mark_eV": -4.1, "upper_mark_eV": -1.9}}, "states_at_the_fermi_level_per_eV_per_atom": 0.3, "mean_states_per_eV_per_atom_in_ranges_from_the_fermi_level": {"−1.5 to 0 eV": 0.48, "−0.3 to 0 eV": 0.34, "0 to 0.3 eV": 0.53, "0 to 1.5 eV": 0.58}, "shares_at_the_fermi_level_percent": {"Y 4d": 74, "Sb 5p": 3, "C 2p": 2, "Au 5d": 2, "the rest": 19}, "states_at_the_fermi_level_per_eV_per_atom_of_its_element": {"Y 4d": 0.38, "Au 5d": 0.046, "C 2p": 0.047, "Sb 5s": 0.003, "Sb 5p": 0.059}}, "structure": {"cell": {"a": 6.823, "b": 15.056, "c": 6.78}, "sites": [["Y", "4c", 0, 0.0745, 0.25], ["Y", "4c", 0, 0.4105, 0.25], ["Y", "8d", 0.25, 0.25, 0], ["Au", "4c", 0, 0.8822, 0.25], ["C", "4c", 0, 0.2501, 0.25], ["Sb", "4c", 0, 0.6126, 0.25]], "relaxed_in": "r²SCAN", "starting_structure": "a calculated one from the Alexandria database"}, "ground_state": {"method": "r²SCAN", "program": "our DFT code", "energy_above_hull_meV_per_atom": 40, "magnetic_order": "none"}, "notes_on_the_results": {"notes": ["Part of Y 4d lies far down, among the s bands, which pull its lower mark down to −6.9 eV, and can pull its centre too, which comes out at −2.28 eV, so neither is given as a value.", "Within 1.5 eV of the Fermi level the density of states, per eV and atom and averaged over about 0.1 eV, is highest (0.94) at −0.55 eV. It stays above half of that from −0.93 to −0.23 eV. Within 1.5 eV of the Fermi level it is lowest (0.19) at −1.10 eV."]}, "run_times": {"this_property": ["Our DFT code, r²SCAN single point with density of states (14 atoms, 6×6×6 k-mesh, 1,210-point k-mesh for the density of states): 42 s on 16 vCPUs (AMD EPYC)."]}}